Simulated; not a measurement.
{"formula": "RuSe2", "space_group": "Pa-3", "property": "electronic permittivity and Born charges", "method": {"name": "HSE06 perturbation theory, with the ions held, on the structure from r²SCAN", "program": "dft", "known_error": "In our tests of HSE06 on 19 crystals without moments, the electronic permittivity was typically 2% from the measured one, and at worst 35% too low."}, "notes": ["The indices and the reflectance, at normal incidence, hold well below the gap and above the vibrations, and the polarisability is by Clausius and Mossotti's relation.", "Tensors have x along a and y in the plane of a and b, and a Born tensor is that of the atom at its site's listed position, with a row for each direction of the field.", "The structure's stability wasn't tested in HSE06."], "caution": "Some of these results are doubtful; see the notes after them.", "values": {"electronic_permittivity": 13.3, "refractive_index": 3.65, "principal_refractive_indices": [3.647, 3.647, 3.647], "birefringence": 0.0, "reflectance_below_the_gap": 0.325, "electronic_polarisability_Å3_per_formula_unit": 10.2, "electronic_permittivity_tensor": [[13.3, 0, 0], [0, 13.3, 0], [0, 0, 13.3]], "born_charges_e": [{"site": "Ru", "mean": -3.66, "tensor": [[-3.66, -0.78, -0.14], [-0.14, -3.66, -0.78], [-0.78, -0.14, -3.66]]}, {"site": "Se", "mean": 1.83, "tensor": [[1.83, 0.37, 0.22], [0.22, 1.83, 0.37], [0.37, 0.22, 1.83]]}]}, "structure": {"cell": {"a": 5.971}, "sites": [["Ru", "4a", 0, 0, 0], ["Se", "8c", 0.3803, 0.3803, 0.3803]], "relaxed_in": "r²SCAN", "starting_structure": "a measured one from the Crystallography Open Database"}, "ground_state": {"method": "r²SCAN", "program": "dft", "energy_above_hull_meV_per_atom": 0, "magnetic_order": "none"}, "notes_on_the_results": {"notes": ["Where the gap without exact exchange is narrow or closed, as it is here, HSE06's electronic permittivity can be far off.", "The remaining notes are on the crystal's structure and ground state.", "At its size, the gap in r²SCAN is typically 20 to 40% too narrow, by our tests, and can be under half the real one."]}, "run_times": {"this_property": ["HSE06 single point (12 atoms, 54 k-points): 22 s on 16 vCPUs (Intel Xeon).", "HSE06 DFPT permittivity and Born charges with their ground state (12 atoms, 54 k-points, 96-point k-mesh for the field's response in a reduced basis, 2×2×2 k-mesh for the exact exchange in that response): 17 min on 32 vCPUs (AMD EPYC).", "Together these used 9.4 vCPU-hours."]}}